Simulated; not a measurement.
{"formula": "KSn2I6", "space_group": "C2/m", "property": "Bader charges", "method": {"name": "r²SCAN+rVV10, with Bader's analysis of the density", "program": "our DFT code", "known_error": "In our tests on over 100 crystals, our DFT code's and VASP's mean charges of an element differed by 0.01 e in the median, and by about 0.3 e at most, in perchlorates, where our DFT code's match a calculation with all the electrons."}, "notes": ["Sites are numbered by element in the order of the structure's list, and are given only where an element's atoms differ by 0.05 e or more.", "A Bader charge is not an oxidation state: in a salt it's usually smaller, and in an alloy it also counts how the atoms share the space.", "Our own script averages the atoms' charges, and gives any maximum of the density on a bond between two like atoms of a non-metal or metalloid to those atoms.", "Electrons between the atoms, as in an electride, count as an atom's unless the density has a maximum there.", "The values leave out spin–orbit coupling."], "caution": "The crystal's structure or ground state is in some doubt; see the notes after the results.", "structure": {"cell": {"a": 14.537, "b": 5.8, "c": 11.051, "beta": 120.59}, "sites": [["K", "2a", 0, 0, 0], ["Sn", "4i", 0.1922, 0, 0.6713], ["I", "4i", 0.0045, 0, 0.6886], ["I", "4i", 0.2937, 0, 0.379], ["I", "4i", 0.3423, 0, 0.9656]], "relaxed_in": "r²SCAN+rVV10", "starting_structure": "a calculated one from the Alexandria database"}, "values": {"mean_charges_e": {"K": 0.85, "Sn": 1.0, "I": -0.47}, "charges_of_unlike_sites_e": {"I1": -0.48, "I2": -0.41, "I3": -0.53}, "mean_basin_volumes_Å3": {"K": 23.6, "Sn": 26.0, "I": 52.4}}, "ground_state": {"method": "r²SCAN+rVV10", "program": "our DFT code", "energy_above_hull_meV_per_atom": 64, "magnetic_order": "none"}, "notes_on_the_results": {"notes": ["The basins leave out 3% of the cell, where the density is under 0.001 electrons per bohr³.", "The remaining notes are on the crystal's structure and ground state.", "In our runs, under 1% of the halogen-rich crystals that began from a measured structure were metals without moments. So the real crystal may distort, split its valences or take moments, and have a gap, though HSE06 seldom opened one in such a metal's own structure."]}, "run_times": {"this_property": ["Our DFT code, r²SCAN+rVV10 single point with Bader charges (9 atoms, 240 k-points): 35 s on 16 vCPUs (Intel Xeon)."]}}